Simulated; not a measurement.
{"formula": "ZnS", "space_group": "F-43m", "property": "the optical frequencies, with the atoms that move in each", "method": {"name": "lattice dynamics at Γ, starting from the crystal as relaxed in r²SCAN", "program": "our DFT code", "run_in": "r²SCAN", "as_run": ["Our DFT code calculated the vibrations at Γ by perturbation theory in r²SCAN, for the relaxed crystal."], "in_general": "The harmonic frequencies at the zone centre of the primitive cell are calculated in the ground state's own method and magnetic order, for a metal or an insulator. They leave out the longitudinal shift, anharmonicity and the rest of the zone, so they can't show that a crystal is stable. Against 15 or more crystals' measurements, r²SCAN's and HSE06's highest frequency was typically 2 or 3% off, more if soft. Our DFT code gives the force constants, or VASP the forces on displaced atoms, from which our own scripts take them. The scripts impose the crystal's symmetry and the acoustic sum rule, and find the modes."}, "notes": ["Our DFT code calculated the vibrations at Γ by perturbation theory in r²SCAN, for the relaxed crystal."], "values": {"lowest_optical_vibration_at_Γ_in_cm⁻¹": 273, "highest_vibration_at_Γ_without_the_longitudinal_shift_in_cm⁻¹": 273}, "structure": {"cell": {"a": 5.39}, "sites": [["Zn", "4a", 0, 0, 0], ["S", "4c", 0.25, 0.25, 0.25]], "relaxed_in": "r²SCAN", "starting_structure": "a measured one from the Crystallography Open Database"}, "notes_on_the_results": {"notes": ["Optical vibrations at Γ in cm⁻¹: 273 (×3). Its kinetic energy is 67% S and 33% Zn. In a polar crystal these are the transverse frequencies.", "Each element's frequency in cm⁻¹, if one of its atoms moved in every primitive cell, all in step, with the other atoms held, as a root mean square over sites and directions: Zn 157 and S 224. That leaves out the forces between an atom and its own copies, the nearest 3.8 Å away, so an atom that moved alone could be far faster. The root mean square of all the frequencies at Γ, with the three acoustic ones as zero, is 193 cm⁻¹."]}, "run_times": {"this_calculation": ["Our DFT code, r²SCAN DFPT Γ-point phonons with their ground state (2 atoms, 7×7×7 k-mesh): 17 s on 4 vCPUs (Intel Xeon)."]}}